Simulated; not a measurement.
{"formula": "Pb5Ti5O14", "space_group": "P1", "property": "point defect", "of": {"defect": "F on O's site", "site": ["O", "1a", 0.4219, 0.7766, 0.8882]}, "method": {"name": "HSE06 supercell at one k-point, with the atoms held where r²SCAN left them after a search in PBEsol, and corrected for its size", "program": "VASP 6.6.1, with our DFT code for the band gap and the permittivities, and pydefect 0.10.1 for the correction"}, "notes": ["Charges from +1 to −1 were calculated, in a supercell of 72 atoms whose images lie 9.8 Å apart. There, at one mean-value k-point, away from Γ, VASP relaxed eleven defect structures with PBEsol, and then, with r²SCAN, the best at each charge that the defect held. A relaxation stops, often at its first step in the second functional, once it is predicted to gain under 4 meV more in the first or 8 meV in the second, and that gain is counted. One that runs out of steps may have up to 50 meV left. The size correction (after Kumagai and Oba) uses a static permittivity of 18 to 66 by axis. Of three sites it is on the one that is lowest at a charge of +1, by 0.04 and 0.16 eV in PBEsol. Its other charges were started only there, and on another site its levels may differ. Of the 14 sites that O has, only three were calculated.", "Only the nearest neighbours are listed, so longer bonds may be left out."], "caution": "Some of these results are doubtful; see the notes after them.", "values": {"host_band_gap_eV": 1.38, "stable_charges": [1, 0], "further_charges_may_be_stable": true, "transition_levels": [{"charges": "+1/0", "above_valence_band_eV": 0.97, "below_conduction_band_eV": 0.41}]}, "structure": {"cell": {"a": 6.003, "b": 7.093, "c": 8.505, "alpha": 77.42, "beta": 72.6, "gamma": 82.58}, "sites": [["Pb", "1a", 0, 0, 0], ["Pb", "1a", 0.1799, 0.8269, 0.6375], ["Pb", "1a", 0.4112, 0.6271, 0.2199], ["Pb", "1a", 0.6113, 0.429, 0.8156], ["Pb", "1a", 0.8039, 0.2216, 0.4088], ["Ti", "1a", 0.0509, 0.5223, 0.0145], ["Ti", "1a", 0.226, 0.3504, 0.602], ["Ti", "1a", 0.4351, 0.1352, 0.2098], ["Ti", "1a", 0.6155, 0.9598, 0.7982], ["Ti", "1a", 0.8335, 0.7419, 0.4054], ["O", "1a", -0.0089, 0.2037, 0.6751], ["O", "1a", -0.0026, 0.6831, 0.1817], ["O", "1a", 0.0916, 0.5857, 0.4852], ["O", "1a", 0.1903, 0.4918, 0.7851], ["O", "1a", 0.2039, 0.9879, 0.285], ["O", "1a", 0.3009, 0.3761, 0.0868], ["O", "1a", 0.3989, 0.2881, 0.3832], ["O", "1a", 0.4219, 0.7766, 0.8882], ["O", "1a", 0.4803, 0.1863, 0.6861], ["O", "1a", 0.6016, 0.0802, 0.9836], ["O", "1a", 0.6103, 0.5847, 0.4809], ["O", "1a", 0.6917, 0.9776, 0.2868], ["O", "1a", 0.7962, 0.8851, 0.5879], ["O", "1a", 0.7973, 0.3976, 0.0805]], "relaxed_in": "r²SCAN", "starting_structure": "a calculated one from the Alexandria database"}, "ground_state": {"method": "r²SCAN", "program": "our DFT code", "energy_above_hull_meV_per_atom": 104, "magnetic_order": "none"}, "notes_on_the_results": {"notes": ["VASP then ran HSE06 on two of the defect's structures and on the perfect cell, with the atoms held. Those are the states that were stable in r²SCAN or might become so, and the hybrid hasn't tested any other charge. The valence-band top is the perfect cell's highest level, moved by r²SCAN's step from its k-point to the true top, and the gap of 1.4 eV is HSE06's by our DFT code. These values leave out spin–orbit coupling, which widens the ground state's gap by 0.06 eV.", "As the Fermi level rises through the gap, the defect's charge goes from +1 to 0. (+1/0) lies 0.97 eV above the valence-band top and 0.41 eV below the conduction-band bottom. No negative state was found to be stable in the gap (but no starting structure put a second electron into the first one's distortion).", "Counting from the valence-band top, the study from r²SCAN's energies, in the same gap, has (+1/0) at 1.26 eV. That study's energy at a charge of 0 isn't plain r²SCAN's, whose self-interaction tends to spread a carrier. The trapped electron's energy is taken from its orbital, as calculated in the same structure without that carrier. Not all of that study's levels are settled.", "At a charge of +1, it has 1 Ti at 1.91 Å, where O had 1 Ti at 1.75 Å, and lies 0.3 Å off the site. At a charge of 0, with one unpaired electron and 76% of the atoms' spin on one Ti, it has 1 Ti at 1.93 Å, where O had 1 Ti at 1.75 Å, and lies 0.3 Å off the site.", "At a charge of 0, HSE06 leaves a force of 2.7 eV/Å, net of any in the perfect cell, on an atom, so that state might gain up to some tenths of an eV by relaxing.", "At a charge of −1 the extra electrons spread widely from each of the search's usual starting structures that settled in PBEsol, whose conduction band lies too low. So three distorted starting structures were relaxed again at a k-point where that band lies 0.14 eV higher. None gave a settled structure with those electrons localised in the gap. A DX centre isn't ruled out.", "The remaining notes are on the crystal's structure and ground state.", "At its size, the gap in r²SCAN is typically 20 to 40% too narrow, by our tests, and can be under half the real one."], "on_the_method": {"known_error": "Twenty donors' levels were 0.13 eV from measured ones on average, but the eight deeper than 0.1 eV were 0.3 off and the worst 1.2."}}, "run_times": {"this_property": ["Our DFT code, r²SCAN single point (24 atoms, 32 k-points): 29 s on 4 vCPUs (AMD EPYC).", "Our DFT code, r²SCAN single point (24 atoms, 120 k-points): 26 s on 16 vCPUs (AMD EPYC).", "Our DFT code, HSE06 single point with band energies (24 atoms, 48 k-points, bands at 6 k-points): 5.8 min on 32 vCPUs (AMD EPYC).", "Our DFT code, r²SCAN single point with band energies (24 atoms, 60 k-points, bands at 4 k-points): 18 s on 16 vCPUs (AMD EPYC).", "Our DFT code, r²SCAN DFPT Γ-point phonons, permittivity and Born charges with their ground state (24 atoms, 75 k-points, further k-points of its own for the field's response): 4.3 min on 16 vCPUs (AMD EPYC).", "pydefect, finite-size charge corrections, 18 runs: 2 to 3 s each on 4 vCPUs, summing to 43 s.", "Its runs, timed or not, include those on the perfect crystal, and the semilocal search for the defect's structures."]}}